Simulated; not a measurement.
{"formula": "Cr2Ta2O11", "space_group": "R-3m", "property": "infrared spectrum", "method": {"name": "r²SCAN+rVV10, from the harmonic vibrations at Γ and the Born charges, with the response to a field in r²SCAN", "program": "dft", "known_error": "In our tests of r²SCAN on 200 measured infrared and Raman lines of 41 crystals, half of the frequencies were within 1.6% and nine in ten within 7%, soft ones worst, but no intensity was compared with a measurement."}, "notes": ["By symmetry, the optical modes are 5A1g + 6Eg, seen in Raman spectra alone; 6A2u + 8Eu, seen in infrared spectra alone; and 2A1u + A2g, seen in neither.", "Only a few kinds of bond are examined in naming a mode's motion, so it may also stretch others.", "The lines are at their harmonic, transverse frequencies, and a negative one is imaginary. Stability away from Γ wasn't calculated. Intensities are areas, averaged over directions and for a mole of the formula as it's written. A relative one has the largest as 100, and is null where symmetry forbids the line. Brackets give the direction of the field that is absorbed. Only the main shares of the kinetic energy are given.", "The values leave out spin–orbit coupling.", "The remaining notes are on the crystal's structure and ground state.", "The gap in r²SCAN+rVV10 is typically 20 to 30% too narrow, by our tests."], "caution": "Some of these results are doubtful; see the notes after them.", "structure": {"cell": {"a": 5.527, "c": 23.794}, "sites": [["Cr", "6c", 0, 0, 0.3815], ["Ta", "6c", 0, 0, 0.1236], ["O", "6c", 0, 0, 0.3157], ["O", "9d", 0.5, 0, 0.5], ["O", "18h", 0.1645, 0.8355, 0.5957]], "relaxed_in": "r²SCAN+rVV10", "starting_structure": "a calculated one from the Open Quantum Materials Database"}, "values": {"infrared_active_lines": 14, "strongest_line_cm-1": 796, "its_intensity_km_per_mol": 8894, "total_intensity_km_per_mol": 28496, "highest_polar_longitudinal_frequency_cm-1": 1102, "lines": [{"frequency_cm-1": -29, "symmetry": "Eu (⊥ c)", "relative_intensity": 0, "raman_active": false, "kinetic_energy": "O 92%"}, {"frequency_cm-1": 34, "symmetry": "A1u", "relative_intensity": null, "raman_active": false, "kinetic_energy": "O 100%"}, {"frequency_cm-1": 91, "symmetry": "Eg", "relative_intensity": null, "raman_active": true, "kinetic_energy": "O 77%, Cr 22%"}, {"frequency_cm-1": 114, "symmetry": "Eu (⊥ c)", "relative_intensity": 59, "raman_active": false, "kinetic_energy": "O 53%, Ta 37%"}, {"frequency_cm-1": 142, "symmetry": "A2g", "relative_intensity": null, "raman_active": false, "kinetic_energy": "O 100%", "motion": "turns CrO₄ groups"}, {"frequency_cm-1": 174, "symmetry": "A1g", "relative_intensity": null, "raman_active": true, "kinetic_energy": "Cr 34%, Ta 33%, O 33%", "motion": "shifts CrO₄ groups"}, {"frequency_cm-1": 175, "symmetry": "A1u", "relative_intensity": null, "raman_active": false, "kinetic_energy": "O 100%", "motion": "turns CrO₄ groups"}, {"frequency_cm-1": 187, "symmetry": "Eu (⊥ c)", "relative_intensity": 0, "raman_active": false, "kinetic_energy": "O 96%"}, {"frequency_cm-1": 189, "symmetry": "Eg", "relative_intensity": null, "raman_active": true, "kinetic_energy": "O 71%, Cr 15%"}, {"frequency_cm-1": 218, "symmetry": "A2u (∥ c)", "relative_intensity": 5, "raman_active": false, "kinetic_energy": "Ta 38%, Cr 35%, O 27%", "motion": "shifts CrO₄ groups"}, {"frequency_cm-1": 232, "symmetry": "Eg", "relative_intensity": null, "raman_active": true, "kinetic_energy": "Ta 84%"}, {"frequency_cm-1": 279, "symmetry": "A1g", "relative_intensity": null, "raman_active": true, "kinetic_energy": "Ta 60%, Cr 28%"}, {"frequency_cm-1": 286, "symmetry": "Eu (⊥ c)", "relative_intensity": 9, "raman_active": false, "kinetic_energy": "O 96%"}, {"frequency_cm-1": 335, "symmetry": "A2u (∥ c)", "relative_intensity": 6, "raman_active": false, "kinetic_energy": "O 84%"}, {"frequency_cm-1": 340, "symmetry": "Eg", "relative_intensity": null, "raman_active": true, "kinetic_energy": "O 99%", "motion": "bends CrO₄ groups"}, {"frequency_cm-1": 382, "symmetry": "Eu (⊥ c)", "relative_intensity": 0, "raman_active": false, "kinetic_energy": "O 95%", "motion": "bends CrO₄ groups"}, {"frequency_cm-1": 391, "symmetry": "A1g", "relative_intensity": null, "raman_active": true, "kinetic_energy": "O 87%", "motion": "bends CrO₄ groups"}, {"frequency_cm-1": 396, "symmetry": "A2u (∥ c)", "relative_intensity": 0, "raman_active": false, "kinetic_energy": "O 95%", "motion": "bends CrO₄ groups"}, {"frequency_cm-1": 420, "symmetry": "Eu (⊥ c)", "relative_intensity": 3, "raman_active": false, "kinetic_energy": "O 76%, Cr 23%", "motion": "bends CrO₄ groups"}, {"frequency_cm-1": 433, "symmetry": "Eg", "relative_intensity": null, "raman_active": true, "kinetic_energy": "O 74%, Cr 25%", "motion": "bends CrO₄ groups"}, {"frequency_cm-1": 639, "symmetry": "Eu (⊥ c)", "relative_intensity": 90, "raman_active": false, "kinetic_energy": "O 98%", "motion": "stretches Ta–O"}, {"frequency_cm-1": 796, "symmetry": "Eu (⊥ c)", "relative_intensity": 100, "raman_active": false, "kinetic_energy": "O 66%, Cr 33%", "motion": "stretches Cr–O antisymmetrically"}, {"frequency_cm-1": 807, "symmetry": "Eg", "relative_intensity": null, "raman_active": true, "kinetic_energy": "O 65%, Cr 34%", "motion": "stretches Cr–O antisymmetrically"}, {"frequency_cm-1": 866, "symmetry": "A2u (∥ c)", "relative_intensity": 42, "raman_active": false, "kinetic_energy": "O 93%", "motion": "stretches Cr–O"}, {"frequency_cm-1": 994, "symmetry": "A1g", "relative_intensity": null, "raman_active": true, "kinetic_energy": "O 99%", "motion": "stretches Cr–O symmetrically"}, {"frequency_cm-1": 1046, "symmetry": "A2u (∥ c)", "relative_intensity": 4, "raman_active": false, "kinetic_energy": "O 94%", "motion": "stretches Cr–O"}, {"frequency_cm-1": 1066, "symmetry": "A1g", "relative_intensity": null, "raman_active": true, "kinetic_energy": "O 70%, Cr 30%", "motion": "stretches Cr–O antisymmetrically"}, {"frequency_cm-1": 1091, "symmetry": "A2u (∥ c)", "relative_intensity": 1, "raman_active": false, "kinetic_energy": "O 80%, Cr 19%", "motion": "stretches Cr–O antisymmetrically"}]}, "ground_state": {"method": "r²SCAN+rVV10", "program": "dft", "energy_above_hull_meV_per_atom": 0, "magnetic_order": "none"}, "notes_on_the_results": {"notes": ["The second strongest line, at 639 cm⁻¹, is 90% as strong as the strongest, so a small error could make them change places.", "The Born charges, as means over directions and each element's atoms, are 4.30 for Cr, 8.95 for Ta and −2.41 for O. A line's dipole needn't follow from the mean Born charges, since their principal values run from 3.28 to 4.80 for Cr and from −7.05 to −0.36 for O.", "The lowest vibration at Γ, at 29i cm⁻¹, is too near zero to tell whether the crystal would distort."]}, "run_times": {"this_property": ["r²SCAN+rVV10 finite-difference Γ-point phonons with their ground state (15 atoms, 108 k-points): 61 s on 16 vCPUs (AMD EPYC).", "r²SCAN DFPT permittivity and Born charges with their ground state (15 atoms, 108 k-points, further k-points of its own for the field's response): 14 s on 16 vCPUs (AMD EPYC).", "Together these used 20 vCPU-minutes."]}}